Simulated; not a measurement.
{"formula": "CePd6Cd", "space_group": "P4/mmm", "property": "optical response and colour of a metal", "method": {"name": "r²SCAN", "program": "dft", "known_error": "In our tests on 21 metals, its reflectance near 633 nm missed the measured one by 4 percentage points in the median, but by 19 to 28 in copper, TiN and AuAl₂, and in an earlier test by 38 in VN."}, "notes": ["The spectrum is that of independent particles, without local fields or spin–orbit coupling. The free electrons' damping isn't calculated, but taken as 0.1 eV. The transitions between bands are smeared by 0.1 eV, and their lifetimes, which would smooth peaks and dips, are left out.", "A reflectance is a flat surface's at normal incidence, and the colour is that of its mirror reflection in daylight. They and ε are means over polarisations. The film is free-standing and has that mean ε, and the sunlight is AM1.5G. The sphere is far smaller than the wavelength, and a value for a range is a mean over photon energy. The dip is the lowest clear local minimum from 390 to 750 nm, and its place is only rough.", "Correlation, which makes the electrons of a narrow f band heavier, is left out, so the real plasma energies are probably lower. r²SCAN misplaces the f levels of Ce, so the transitions from or to them are unreliable.", "The lowest plasmon is taken as the first energy at which ε₁ rises through zero with an ε₂ under 2, or under 5 if that zero is sharp. The strongest peak of energy loss can lie far higher. Over 8 eV ε₁ often grazes zero, so the plasmon can be many eV wide, and another zero could have counted. Its energy hasn't been tested against measurement.", "The remaining notes are on the crystal's structure and ground state.", "r²SCAN leaves the 4f electron of trivalent Ce at the Fermi level, which can make an insulator a metal. A partly filled 4f shell has several states in r²SCAN, and a calculation can end in one that is up to 0.1 eV per atom above the lowest."], "caution": "The crystal's structure or ground state is in some doubt; see the notes after the results.", "values": {"unscreened_plasma_energy_of_free_electrons_eV": 3.14, "least_unscreened_plasma_energy_over_polarisations_eV": 2.95, "polarisation_of_plasmon_and_onset": "none, as they are those of the mean ε", "lowest_plasmon_eV": 9.87, "interband_onset_eV": null, "reflectance_percent": {"450 nm": 58, "550 nm": 51, "633 nm": 51, "650 nm": 52}, "permittivity_at_633_nm": {"ε1": 5.9, "ε2": 22}, "dip_in_reflectance": {"wavelength_nm": 610, "reflectance_percent": 50}, "interband_ε2": {"0.5 eV": 21, "0.75 eV": 44, "1 eV": 31, "1.25 eV": 26, "1.5 eV": 25, "2 eV": 21, "3 eV": 20, "5 eV": 7.4}, "colour_CIELAB": {"L*": 77, "a*": 1, "b*": -5, "C*": 5}, "sunlight_absorbed_by_an_opaque_piece_percent": 45, "daylight_through_a_10_nm_film_percent": 19, "width_of_hyperbolic_range_eV": 0.0, "absorption_of_a_small_sphere_in_water_um2_per_um3": {"400 to 700 nm": 10, "700 to 1350 nm": 4.3}, "mean_interband_ε2_from_800_to_2500_nm": 31}, "structure": {"cell": {"a": 5.719, "c": 4.08}, "sites": [["Ce", "1a", 0, 0, 0], ["Pd", "2f", 0, 0.5, 0], ["Pd", "4k", 0.2521, 0.2521, 0.5], ["Cd", "1c", 0.5, 0.5, 0]], "relaxed_in": "r²SCAN", "starting_structure": "a guess, made by putting other elements into another crystal's structure, and relaxing or resizing it with learned potentials"}, "ground_state": {"method": "r²SCAN", "program": "dft", "energy_above_hull_meV_per_atom": 0, "magnetic_order": "none"}, "notes_on_the_results": {"notes": ["The free electrons' plasma energy is 3.14 eV (3.2 across c and 2.9 along c). The mean ε₁ first rises through zero at 0.44 eV, but with an ε₂ of 30 that is too damped to count as a plasmon. The lowest zero that is sharp, or has little loss, is the plasmon at 9.87 eV.", "Up to 8 eV, the mean ε₂ of the transitions between bands has local peaks of 45 at 0.8 eV and 26 at 2.6 eV. It is already over 1 at 0.3 eV, the lowest energy that is looked at, so no onset is given. A clear window, in which it stays under 1 just above the plasmon, is looked for only where the plasmon lies under 5 eV.", "The absorption of a small sphere of it in water has no strong, clear peak between 0.5 and 5 eV, but rises to 70 μm² per μm³ by 5 eV. The sphere's plasmon needs ε₁ near −3.5 and a small ε₂.", "From 2.64 eV to 2.76 eV, ε₁ is negative for one polarisation and positive for another, and that is the widest of several such stretches. But to count as hyperbolic it has to be larger in size than ε₂ in both, and no such range is 0.05 eV wide. Within that stretch it comes nearest at 2.69 eV, where ε is 2.1 + 26i across c and −2.1 + 24i along c.", "The remaining notes are on the crystal's structure and ground state.", "Learned potentials relaxed some other structures of this formula and put them higher, and DFT didn't calculate them, so one may still be lower."]}, "run_times": {"this_property": ["r²SCAN single point with independent-particle optics (8 atoms, 432 k-points, 154 bands, k·p interpolation between the k-points): 3.7 min on 4 vCPUs (Intel Xeon)."]}}